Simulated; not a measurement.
{"material": "amorphous Y₀.₇Ga₀.₃O₀.₉₁N₀.₃₉ on 4H-SiC", "family": "amorphous insulators on GaN and silicon carbide", "design": {"channel": "4H-SiC", "host": "Y", "guest": "Ga", "share": 0.3, "nitrogen": 0.3}, "what": "one periodic stack of amorphous Y₀.₇Ga₀.₃O₀.₉₁N₀.₃₉ and 4H-SiC(0001), with two interfaces", "formula": "Ga13Y31C120H24N20O48Si120", "method": "Quenched from the melt with the learned potential PET-MAD, and partly relaxed in r²SCAN with the channel's inner planes held. The barriers use this stack's line-up, HSE06 edges for the channel, and dielectric-dependent PBE0 edges for the vibrating glass. The channel is two mirrored halves, whose backs are capped with hydrogen and face each other across a gap.", "check_against_measurements": {"summary": "Barriers for holes were compared with 18 photoemission values from three groups, mostly of simple oxides on GaN. A change of insulator within one group's values was 0.63 eV off, against 1.03 eV for predicting no change, but among the metal oxides alone it was hardly better than predicting no change. Barriers for electrons failed the same check (1.6 eV off, no better than no change), and oxynitrides, the interface's own dipole and the other properties are unchecked.", "properties": {"barrier for holes": {"bar": "missed, with an error in a change of 0.63 eV, where 0.5 was allowed and predicting no change gives 1.03", "least_change_taken_as_resolved": "0.65 eV"}}, "failed": {"barrier for electrons": "an error in a change of 1.63 eV, against a bar of 0.50 and 1.60 for predicting no change"}}, "known_limit": "Against 12 measured cases on GaN and SiC, ten of this method's conduction edges were within about 0.8 eV, as often high as low. MgO's was about 3 eV too low, and that of an oxide of Al and Ti 1.5 eV too high. So a change in the barrier for electrons between insulators was no better than predicting none.", "caveats": ["By our own rule, a cell is partly crystallised if its cations' strongest Bragg peak is over half a perfect crystal's. Glassy ones have 0.15 to 0.4 of it, and some lie between.", "The hybrid's gaps of these glasses can miss those of real films by about 2 eV either way. Silica's is 9.9 eV against a measured 8.9 (Afanas'ev and Stesmans, 2000), and MgO's barriers on GaN are 2.3 eV for holes and 0.1 for electrons, against a measured 1.2 and 2.8 (Supardan and colleagues, 2019)."], "quench_ps": 13.8, "partly_crystallised": false, "strongest_bragg_peak_of_the_cations": 0.487, "barriers_ev": {"electrons": 0.144, "holes": 0.657}, "r2scan_gap_at_one_k_point_ev": 1.145, "largest_force_left_ev_angstrom": 0.053, "structure_from_learned_potential": {"lattice_angstrom": [[9.228, 5.328, 0.0], [-9.228, 5.328, 0.0], [0.0, 0.0, 47.201]], "sites_fractional": [["Si", 0.997, 0.4995, 0.5812], ["Si", 0.1695, 0.8359, 0.5819], ["Si", 0.9984, 0.998, 0.5806], ["Si", 0.1681, 0.3395, 0.58], ["Si", 0.3384, 0.6702, 0.5809], ["Si", 0.3302, 0.1675, 0.5812], ["Si", 0.4988, 0.5018, 0.5784], ["Si", 0.6672, 0.834, 0.5793], ["Si", 0.5038, 0.0003, 0.5806], ["Si", 0.664, 0.3316, 0.5797], ["Si", 0.8313, 0.6655, 0.5841], ["Si", 0.8351, 0.167, 0.5818], ["C", 0.1671, 0.6677, 0.5686], ["C", 0.3344, 0.0018, 0.5681], ["C", 0.1645, 0.1679, 0.5679], ["C", 0.3335, 0.5023, 0.5663], ["C", 0.5019, 0.8344, 0.5663], ["C", 0.4972, 0.3323, 0.5669], ["C", 0.6687, 0.6674, 0.5675], ["C", 0.8347, 0.001, 0.5673], ["C", 0.6697, 0.1681, 0.5673], ["C", 0.8314, 0.5009, 0.5681], ["C", 0.9996, 0.8312, 0.5686], ["C", 0.9992, 0.3343, 0.5677], ["Si", 0.1667, 0.6671, 0.5279], ["Si", 0.3334, 0.0002, 0.5277], ["Si", 0.1662, 0.1667, 0.5275], ["Si", 0.3331, 0.5005, 0.5268], ["Si", 0.5001, 0.8334, 0.527], ["Si", 0.4992, 0.3326, 0.527], ["Si", 0.6678, 0.667, 0.5273], ["Si", 0.8336, 0.0004, 0.5273], ["Si", 0.6675, 0.1669, 0.5274], ["Si", 0.8331, 0.5007, 0.5277], ["Si", 0.9995, 0.8323, 0.528], ["Si", 0.9994, 0.3333, 0.5275], ["C", 0.1667, 0.5, 0.514], ["C", 0.3333, 0.8333, 0.514], ["C", 0.1667, 1.0, 0.514], ["C", 0.3333, 0.3333, 0.514], ["C", 0.5, 0.6667, 0.514], ["C", 0.5, 0.1667, 0.514], ["C", 0.6667, 0.5, 0.514], ["C", 0.8333, 0.8333, 0.514], ["C", 0.6667, 1.0, 0.514], ["C", 0.8333, 0.3333, 0.514], ["C", 0.0, 0.6667, 0.514], ["C", 0.0, 0.1667, 0.514], ["Si", 0.1667, 0.5, 0.4739], ["Si", 0.3333, 0.8333, 0.4739], ["Si", 0.1667, 1.0, 0.4739], ["Si", 0.3333, 0.3333, 0.4739], ["Si", 0.5, 0.6667, 0.4739], ["Si", 0.5, 0.1667, 0.4739], ["Si", 0.6667, 0.5, 0.4739], ["Si", 0.8333, 0.8333, 0.4739], ["Si", 0.6667, 1.0, 0.4739], ["Si", 0.8333, 0.3333, 0.4739], ["Si", 0.0, 0.6667, 0.4739], ["Si", 0.0, 0.1667, 0.4739], ["C", 0.1667, 0.6667, 0.4605], ["C", 0.3333, 0.0, 0.4605], ["C", 0.1667, 0.1667, 0.4605], ["C", 0.3333, 0.5, 0.4605], ["C", 0.5, 0.8333, 0.4605], ["C", 0.5, 0.3333, 0.4605], ["C", 0.6667, 0.6667, 0.4605], ["C", 0.8333, 0.0, 0.4605], ["C", 0.6667, 0.1667, 0.4605], ["C", 0.8333, 0.5, 0.4605], ["C", 0.0, 0.8333, 0.4605], ["C", 0.0, 0.3333, 0.4605], ["Si", 0.1667, 0.6667, 0.4205], ["Si", 0.3333, 0.0, 0.4205], ["Si", 0.1667, 0.1667, 0.4205], ["Si", 0.3333, 0.5, 0.4205], ["Si", 0.5, 0.8333, 0.4205], ["Si", 0.5, 0.3333, 0.4205], ["Si", 0.6667, 0.6667, 0.4205], ["Si", 0.8333, 0.0, 0.4205], ["Si", 0.6667, 0.1667, 0.4205], ["Si", 0.8333, 0.5, 0.4205], ["Si", 0.0, 0.8333, 0.4205], ["Si", 0.0, 0.3333, 0.4205], ["C", 1.0, 0.5, 0.4073], ["C", 0.1667, 0.8333, 0.4073], ["C", 0.0, 0.0, 0.4073], ["C", 0.1667, 0.3333, 0.4073], ["C", 0.3333, 0.6667, 0.4073], ["C", 0.3333, 0.1667, 0.4073], ["C", 0.5, 0.5, 0.4073], ["C", 0.6667, 0.8333, 0.4073], ["C", 0.5, 1.0, 0.4073], ["C", 0.6667, 0.3333, 0.4073], ["C", 0.8333, 0.6667, 0.4073], ["C", 0.8333, 0.1667, 0.4073], ["Si", 1.0, 0.5, 0.3672], ["Si", 0.1667, 0.8333, 0.3672], ["Si", 0.0, 0.0, 0.3672], ["Si", 0.1667, 0.3333, 0.3672], ["Si", 0.3333, 0.6667, 0.3672], ["Si", 0.3333, 0.1667, 0.3672], ["Si", 0.5, 0.5, 0.3672], ["Si", 0.6667, 0.8333, 0.3672], ["Si", 0.5, 1.0, 0.3672], ["Si", 0.6667, 0.3333, 0.3672], ["Si", 0.8333, 0.6667, 0.3672], ["Si", 0.8333, 0.1667, 0.3672], ["C", 0.1667, 0.6667, 0.3539], ["C", 0.3333, 0.0, 0.3539], ["C", 0.1667, 0.1667, 0.3539], ["C", 0.3333, 0.5, 0.3539], ["C", 0.5, 0.8333, 0.3539], ["C", 0.5, 0.3333, 0.3539], ["C", 0.6667, 0.6667, 0.3539], ["C", 0.8333, 0.0, 0.3539], ["C", 0.6667, 0.1667, 0.3539], ["C", 0.8333, 0.5, 0.3539], ["C", 0.0, 0.8333, 0.3539], ["C", 0.0, 0.3333, 0.3539], ["H", 0.1667, 0.6667, 0.3312], ["H", 0.3333, 0.0, 0.3312], ["H", 0.1667, 0.1667, 0.3312], ["H", 0.3333, 0.5, 0.3312], ["H", 0.5, 0.8333, 0.3312], ["H", 0.5, 0.3333, 0.3312], ["H", 0.6667, 0.6667, 0.3312], ["H", 0.8333, 0.0, 0.3312], ["H", 0.6667, 0.1667, 0.3312], ["H", 0.8333, 0.5, 0.3312], ["H", 0.0, 0.8333, 0.3312], ["H", 0.0, 0.3333, 0.3312], ["Si", 0.0006, 0.4975, 0.0001], ["Si", 0.164, 0.8342, 0.0002], ["Si", 0.0012, 0.0002, 0.9999], ["Si", 0.166, 0.3304, 0.0033], ["Si", 0.3253, 0.6596, 0.0021], ["Si", 0.3352, 0.1693, 1.0], ["Si", 0.4943, 0.4985, 0.0006], ["Si", 0.6614, 0.8296, 0.9999], ["Si", 0.4952, 0.0009, 0.9962], ["Si", 0.6665, 0.3396, 0.997], ["Si", 0.8289, 0.6676, 0.999], ["Si", 0.8315, 0.1625, 0.9972], ["C", 0.1626, 0.6661, 0.0141], ["C", 0.332, 0.0001, 0.013], ["C", 0.166, 0.1646, 0.0142], ["C", 0.3308, 0.4974, 0.0153], ["C", 0.4952, 0.832, 0.0125], ["C", 0.501, 0.3352, 0.0134], ["C", 0.6634, 0.6652, 0.0135], ["C", 0.8315, 0.9983, 0.0123], ["C", 0.6665, 0.1685, 0.0106], ["C", 0.8342, 0.5022, 0.0123], ["C", 0.9963, 0.8324, 0.0133], ["C", 0.9957, 0.3287, 0.0131], ["Si", 0.1657, 0.667, 0.0536], ["Si", 0.3338, 0.0001, 0.0528], ["Si", 0.1667, 0.1662, 0.0538], ["Si", 0.3331, 0.4993, 0.0544], ["Si", 0.4994, 0.8339, 0.0527], ["Si", 0.5008, 0.3335, 0.053], ["Si", 0.6664, 0.6664, 0.0533], ["Si", 0.8328, 0.9999, 0.0528], ["Si", 0.6665, 0.1671, 0.0517], ["Si", 0.8333, 0.5003, 0.0526], ["Si", 0.9991, 0.8329, 0.0532], ["Si", 0.9987, 0.3321, 0.0533], ["C", 0.1667, 0.5, 0.0666], ["C", 0.3333, 0.8333, 0.0666], ["C", 0.1667, 1.0, 0.0666], ["C", 0.3333, 0.3333, 0.0666], ["C", 0.5, 0.6667, 0.0666], ["C", 0.5, 0.1667, 0.0666], ["C", 0.6667, 0.5, 0.0666], ["C", 0.8333, 0.8333, 0.0666], ["C", 0.6667, 1.0, 0.0666], ["C", 0.8333, 0.3333, 0.0666], ["C", 0.0, 0.6667, 0.0666], ["C", 0.0, 0.1667, 0.0666], ["Si", 0.1667, 0.5, 0.1067], ["Si", 0.3333, 0.8333, 0.1067], ["Si", 0.1667, 1.0, 0.1067], ["Si", 0.3333, 0.3333, 0.1067], ["Si", 0.5, 0.6667, 0.1067], ["Si", 0.5, 0.1667, 0.1067], ["Si", 0.6667, 0.5, 0.1067], ["Si", 0.8333, 0.8333, 0.1067], ["Si", 0.6667, 1.0, 0.1067], ["Si", 0.8333, 0.3333, 0.1067], ["Si", 0.0, 0.6667, 0.1067], ["Si", 0.0, 0.1667, 0.1067], ["C", 0.1667, 0.6667, 0.12], ["C", 0.3333, 0.0, 0.12], ["C", 0.1667, 0.1667, 0.12], ["C", 0.3333, 0.5, 0.12], ["C", 0.5, 0.8333, 0.12], ["C", 0.5, 0.3333, 0.12], ["C", 0.6667, 0.6667, 0.12], ["C", 0.8333, 0.0, 0.12], ["C", 0.6667, 0.1667, 0.12], ["C", 0.8333, 0.5, 0.12], ["C", 0.0, 0.8333, 0.12], ["C", 0.0, 0.3333, 0.12], ["Si", 0.1667, 0.6667, 0.16], ["Si", 0.3333, 0.0, 0.16], ["Si", 0.1667, 0.1667, 0.16], ["Si", 0.3333, 0.5, 0.16], ["Si", 0.5, 0.8333, 0.16], ["Si", 0.5, 0.3333, 0.16], ["Si", 0.6667, 0.6667, 0.16], ["Si", 0.8333, 0.0, 0.16], ["Si", 0.6667, 0.1667, 0.16], ["Si", 0.8333, 0.5, 0.16], ["Si", 0.0, 0.8333, 0.16], ["Si", 0.0, 0.3333, 0.16], ["C", 1.0, 0.5, 0.1733], ["C", 0.1667, 0.8333, 0.1733], ["C", 0.0, 0.0, 0.1733], ["C", 0.1667, 0.3333, 0.1733], ["C", 0.3333, 0.6667, 0.1733], ["C", 0.3333, 0.1667, 0.1733], ["C", 0.5, 0.5, 0.1733], ["C", 0.6667, 0.8333, 0.1733], ["C", 0.5, 1.0, 0.1733], ["C", 0.6667, 0.3333, 0.1733], ["C", 0.8333, 0.6667, 0.1733], ["C", 0.8333, 0.1667, 0.1733], ["Si", 1.0, 0.5, 0.2134], ["Si", 0.1667, 0.8333, 0.2134], ["Si", 0.0, 0.0, 0.2134], ["Si", 0.1667, 0.3333, 0.2134], ["Si", 0.3333, 0.6667, 0.2134], ["Si", 0.3333, 0.1667, 0.2134], ["Si", 0.5, 0.5, 0.2134], ["Si", 0.6667, 0.8333, 0.2134], ["Si", 0.5, 1.0, 0.2134], ["Si", 0.6667, 0.3333, 0.2134], ["Si", 0.8333, 0.6667, 0.2134], ["Si", 0.8333, 0.1667, 0.2134], ["C", 0.1667, 0.6667, 0.2267], ["C", 0.3333, 0.0, 0.2267], ["C", 0.1667, 0.1667, 0.2267], ["C", 0.3333, 0.5, 0.2267], ["C", 0.5, 0.8333, 0.2267], ["C", 0.5, 0.3333, 0.2267], ["C", 0.6667, 0.6667, 0.2267], ["C", 0.8333, 0.0, 0.2267], ["C", 0.6667, 0.1667, 0.2267], ["C", 0.8333, 0.5, 0.2267], ["C", 0.0, 0.8333, 0.2267], ["C", 0.0, 0.3333, 0.2267], ["H", 0.1667, 0.6667, 0.2494], ["H", 0.3333, 0.0, 0.2494], ["H", 0.1667, 0.1667, 0.2494], ["H", 0.3333, 0.5, 0.2494], ["H", 0.5, 0.8333, 0.2494], ["H", 0.5, 0.3333, 0.2494], ["H", 0.6667, 0.6667, 0.2494], ["H", 0.8333, 0.0, 0.2494], ["H", 0.6667, 0.1667, 0.2494], ["H", 0.8333, 0.5, 0.2494], ["H", 0.0, 0.8333, 0.2494], ["H", 0.0, 0.3333, 0.2494], ["O", 0.3048, 0.6291, 0.9684], ["N", 0.5926, 0.52, 0.9056], ["Y", 0.5313, 0.7251, 0.8776], ["Ga", 0.0002, 0.8271, 0.6357], ["N", 0.6557, 0.2225, 0.7713], ["N", 0.7013, 0.9035, 0.7831], ["Y", 0.491, 0.8287, 0.8116], ["Y", 0.3404, 0.414, 0.6976], ["Y", 0.2274, 0.0844, 0.8232], ["Ga", 0.6742, 0.3916, 0.7507], ["Ga", 0.382, 0.4343, 0.8977], ["O", 0.366, 0.8358, 0.7753], ["Y", 0.6857, 0.7289, 0.755], ["O", 0.8347, 0.1548, 0.6167], ["O", 0.6343, 0.9092, 0.9093], ["N", 0.4905, 0.9998, 0.9603], ["N", 0.6708, 0.3608, 0.9608], ["N", 0.2161, 0.2693, 0.9128], ["O", 0.819, 0.668, 0.9638], ["Y", 0.6838, 0.2372, 0.8168], ["O", 0.4518, 0.1175, 0.8258], ["Y", 0.8324, 0.9595, 0.9353], ["O", 0.0709, 0.5315, 0.8348], ["O", 0.2408, 0.0693, 0.7707], ["Ga", 0.7077, 0.0952, 0.6941], ["Ga", 0.5441, 0.2634, 0.6893], ["Ga", 0.0434, 0.9233, 0.7704], ["O", 0.0685, 0.1603, 0.8466], ["O", 0.3106, 0.3075, 0.8084], ["N", 0.5582, 0.429, 0.6675], ["O", 0.8831, 0.1598, 0.7171], ["N", 0.3275, 0.1721, 0.6189], ["O", 0.4812, 0.5023, 0.9663], ["Y", 0.9554, 0.0031, 0.7019], ["Y", 0.4347, 0.8126, 0.6986], ["Ga", 0.376, 0.0281, 0.6338], ["O", 0.6387, 0.7489, 0.837], ["O", 0.2546, 0.8973, 0.7177], ["N", 0.68, 0.9367, 0.6714], ["Y", 0.8156, 0.4699, 0.6468], ["Y", 0.7441, 0.4553, 0.8824], ["Ga", 0.2382, 0.0072, 0.688], ["N", 0.2397, 0.0351, 0.8704], ["O", 0.6683, 0.8376, 0.6141], ["O", 0.0111, 0.5619, 0.6733], ["O", 0.5814, 0.0065, 0.7245], ["O", 0.2488, 0.3939, 0.7397], ["N", 0.8313, 0.667, 0.6215], ["Y", 0.7849, 0.1155, 0.7616], ["Y", 0.161, 0.6292, 0.8787], ["O", 0.4907, 0.6893, 0.7294], ["O", 0.3632, 0.5819, 0.8005], ["Y", 0.8387, 0.9844, 0.8231], ["O", 0.6191, 0.2202, 0.8924], ["O", 0.1604, 0.7967, 0.9095], ["O", 0.8374, 0.1549, 0.9618], ["O", 0.1713, 0.3528, 0.6149], ["Y", 0.4576, 0.033, 0.8668], ["Y", 0.3687, 0.3155, 0.763], ["O", 0.4979, 0.5014, 0.6133], ["Y", 0.9404, 0.6401, 0.8222], ["N", 0.9345, 0.8582, 0.7372], ["N", 0.4927, 0.2832, 0.7267], ["N", 0.4202, 0.0673, 0.6724], ["Y", 0.1456, 0.3712, 0.8229], ["Y", 0.3023, 0.6172, 0.7571], ["Ga", 0.0686, 0.8643, 0.8828], ["O", 0.348, 0.667, 0.6149], ["O", 0.0015, 0.9921, 0.616], ["O", 0.33, 0.1749, 0.9663], ["Y", 0.5249, 0.5162, 0.8203], ["Y", 0.1952, 0.0259, 0.9361], ["Y", 0.1298, 0.1806, 0.6429], ["O", 0.0126, 0.0057, 0.9653], ["O", 0.7214, 0.4557, 0.8353], ["O", 0.6513, 0.3332, 0.6147], ["Y", 0.9871, 0.6411, 0.94], ["N", 0.0375, 0.8814, 0.674], ["N", 0.3209, 0.5954, 0.9087], ["O", 0.177, 0.853, 0.6178], ["O", 0.1254, 0.3534, 0.6737], ["O", 0.947, 0.4888, 0.905], ["O", 0.1512, 0.8313, 0.9657], ["O", 0.3941, 0.6184, 0.6716], ["O", 0.168, 0.6102, 0.7216], ["Y", 0.5889, 0.6686, 0.6464], ["O", 0.8569, 0.495, 0.731], ["O", 0.3838, 0.7976, 0.8584], ["N", 0.9874, 0.9564, 0.9042], ["O", 0.7389, 0.2768, 0.6827], ["Ga", 0.6701, 0.9991, 0.6337], ["O", 0.3868, 0.4835, 0.859], ["Y", 0.0275, 0.7124, 0.7121], ["Y", 0.4242, 0.0366, 0.7519], ["Ga", 0.1273, 0.135, 0.883], ["Y", 0.1782, 0.4312, 0.9404], ["O", 0.9891, 0.4928, 0.616], ["Ga", 0.4918, 0.3421, 0.632], ["Y", 0.1777, 0.534, 0.6439], ["O", 0.9298, 0.2145, 0.8002], ["O", 0.9577, 0.6875, 0.8654], ["O", 0.6558, 0.8246, 0.9653], ["O", 0.1934, 0.1616, 0.6901], ["O", 0.6579, 0.0373, 0.8366], ["N", 0.5111, 0.9979, 0.6163], ["Ga", 0.6148, 0.4868, 0.9443], ["Y", 0.6656, 0.1825, 0.937], ["N", 0.9992, 0.8739, 0.8081], ["Y", 0.9847, 0.4, 0.7061], ["Y", 0.459, 0.796, 0.9412], ["N", 0.6115, 0.5072, 0.7744], ["O", 0.0157, 0.4906, 0.9656]]}, "structure_after_r2scan": {"lattice_angstrom": [[9.228, 5.328, 0.0], [-9.228, 5.328, 0.0], [0.0, 0.0, 47.201]], "sites_fractional": [["Si", 0.9996, 0.4995, 0.581], ["Si", 0.171, 0.836, 0.5814], ["Si", 0.9993, 0.9983, 0.5808], ["Si", 0.1685, 0.3378, 0.5801], ["Si", 0.3381, 0.6697, 0.5806], ["Si", 0.3328, 0.168, 0.5812], ["Si", 0.4998, 0.502, 0.5787], ["Si", 0.6675, 0.8334, 0.5789], ["Si", 0.5046, 0.9996, 0.5801], ["Si", 0.6662, 0.3317, 0.5796], ["Si", 0.8329, 0.6657, 0.584], ["Si", 0.8353, 0.1666, 0.5816], ["C", 0.1678, 0.668, 0.5683], ["C", 0.3356, 0.0019, 0.5679], ["C", 0.166, 0.1674, 0.568], ["C", 0.3341, 0.5014, 0.5665], ["C", 0.5021, 0.8336, 0.566], ["C", 0.4993, 0.3333, 0.567], ["C", 0.6693, 0.6669, 0.5675], ["C", 0.8355, 0.0007, 0.5672], ["C", 0.6702, 0.1679, 0.567], ["C", 0.8334, 0.501, 0.5681], ["C", 0.0007, 0.8318, 0.5686], ["C", 0.0004, 0.3338, 0.5677], ["Si", 0.1668, 0.667, 0.5278], ["Si", 0.3336, 0.0003, 0.5276], ["Si", 0.1664, 0.1666, 0.5275], ["Si", 0.3332, 0.5003, 0.527], ["Si", 0.5001, 0.8331, 0.5269], ["Si", 0.4994, 0.3328, 0.5271], ["Si", 0.6677, 0.6667, 0.5274], ["Si", 0.8339, 0.0004, 0.5273], ["Si", 0.6677, 0.1669, 0.5273], ["Si", 0.8335, 0.5007, 0.5278], ["Si", 0.9996, 0.8323, 0.528], ["Si", 0.9995, 0.3331, 0.5275], ["C", 0.1667, 0.5, 0.514], ["C", 0.3333, 0.8333, 0.514], ["C", 0.1667, 1.0, 0.514], ["C", 0.3333, 0.3333, 0.514], ["C", 0.5, 0.6667, 0.514], ["C", 0.5, 0.1667, 0.514], ["C", 0.6667, 0.5, 0.514], ["C", 0.8333, 0.8333, 0.514], ["C", 0.6667, 1.0, 0.514], ["C", 0.8333, 0.3333, 0.514], ["C", 0.0, 0.6667, 0.514], ["C", 0.0, 0.1667, 0.514], ["Si", 0.1667, 0.5, 0.4739], ["Si", 0.3333, 0.8333, 0.4739], ["Si", 0.1667, 1.0, 0.4739], ["Si", 0.3333, 0.3333, 0.4739], ["Si", 0.5, 0.6667, 0.4739], ["Si", 0.5, 0.1667, 0.4739], ["Si", 0.6667, 0.5, 0.4739], ["Si", 0.8333, 0.8333, 0.4739], ["Si", 0.6667, 1.0, 0.4739], ["Si", 0.8333, 0.3333, 0.4739], ["Si", 0.0, 0.6667, 0.4739], ["Si", 0.0, 0.1667, 0.4739], ["C", 0.1667, 0.6667, 0.4605], ["C", 0.3333, 0.0, 0.4605], ["C", 0.1667, 0.1667, 0.4605], ["C", 0.3333, 0.5, 0.4605], ["C", 0.5, 0.8333, 0.4605], ["C", 0.5, 0.3333, 0.4605], ["C", 0.6667, 0.6667, 0.4605], ["C", 0.8333, 0.0, 0.4605], ["C", 0.6667, 0.1667, 0.4605], ["C", 0.8333, 0.5, 0.4605], ["C", 0.0, 0.8333, 0.4605], ["C", 0.0, 0.3333, 0.4605], ["Si", 0.1667, 0.6667, 0.4205], ["Si", 0.3333, 0.0, 0.4205], ["Si", 0.1667, 0.1667, 0.4205], ["Si", 0.3333, 0.5, 0.4205], ["Si", 0.5, 0.8333, 0.4205], ["Si", 0.5, 0.3333, 0.4205], ["Si", 0.6667, 0.6667, 0.4205], ["Si", 0.8333, 0.0, 0.4205], ["Si", 0.6667, 0.1667, 0.4205], ["Si", 0.8333, 0.5, 0.4205], ["Si", 0.0, 0.8333, 0.4205], ["Si", 0.0, 0.3333, 0.4205], ["C", 1.0, 0.5, 0.4073], ["C", 0.1667, 0.8333, 0.4073], ["C", 0.0, 0.0, 0.4073], ["C", 0.1667, 0.3333, 0.4073], ["C", 0.3333, 0.6667, 0.4073], ["C", 0.3333, 0.1667, 0.4073], ["C", 0.5, 0.5, 0.4073], ["C", 0.6667, 0.8333, 0.4073], ["C", 0.5, 1.0, 0.4073], ["C", 0.6667, 0.3333, 0.4073], ["C", 0.8333, 0.6667, 0.4073], ["C", 0.8333, 0.1667, 0.4073], ["Si", 1.0, 0.5, 0.3672], ["Si", 0.1667, 0.8333, 0.3672], ["Si", 0.0, 0.0, 0.3672], ["Si", 0.1667, 0.3333, 0.3672], ["Si", 0.3333, 0.6667, 0.3672], ["Si", 0.3333, 0.1667, 0.3672], ["Si", 0.5, 0.5, 0.3672], ["Si", 0.6667, 0.8333, 0.3672], ["Si", 0.5, 1.0, 0.3672], ["Si", 0.6667, 0.3333, 0.3672], ["Si", 0.8333, 0.6667, 0.3672], ["Si", 0.8333, 0.1667, 0.3672], ["C", 0.1667, 0.6667, 0.3539], ["C", 0.3333, 0.0, 0.3539], ["C", 0.1667, 0.1667, 0.3539], ["C", 0.3333, 0.5, 0.3539], ["C", 0.5, 0.8333, 0.3539], ["C", 0.5, 0.3333, 0.3539], ["C", 0.6667, 0.6667, 0.3539], ["C", 0.8333, 0.0, 0.3539], ["C", 0.6667, 0.1667, 0.3539], ["C", 0.8333, 0.5, 0.3539], ["C", 0.0, 0.8333, 0.3539], ["C", 0.0, 0.3333, 0.3539], ["H", 0.1667, 0.6667, 0.3312], ["H", 0.3333, 0.0, 0.3312], ["H", 0.1667, 0.1667, 0.3312], ["H", 0.3333, 0.5, 0.3312], ["H", 0.5, 0.8333, 0.3312], ["H", 0.5, 0.3333, 0.3312], ["H", 0.6667, 0.6667, 0.3312], ["H", 0.8333, 0.0, 0.3312], ["H", 0.6667, 0.1667, 0.3312], ["H", 0.8333, 0.5, 0.3312], ["H", 0.0, 0.8333, 0.3312], ["H", 0.0, 0.3333, 0.3312], ["Si", 0.0037, 0.4976, 0.0001], ["Si", 0.1639, 0.8331, 0.0002], ["Si", 0.9997, 0.9981, 0.9999], ["Si", 0.1632, 0.3285, 0.0095], ["Si", 0.3287, 0.6656, 0.0018], ["Si", 0.3358, 0.1702, 0.0004], ["Si", 0.4952, 0.4967, 0.0003], ["Si", 0.661, 0.8291, 0.9992], ["Si", 0.4959, 0.0028, 0.9957], ["Si", 0.668, 0.3392, 0.997], ["Si", 0.8301, 0.6665, 0.9986], ["Si", 0.8303, 0.1592, 0.9972], ["C", 0.1644, 0.6665, 0.0141], ["C", 0.3319, 0.0005, 0.0127], ["C", 0.1652, 0.1634, 0.0145], ["C", 0.3305, 0.4979, 0.0145], ["C", 0.4975, 0.8343, 0.0125], ["C", 0.5015, 0.335, 0.0135], ["C", 0.663, 0.6639, 0.0127], ["C", 0.831, 0.9965, 0.0123], ["C", 0.6672, 0.1682, 0.0105], ["C", 0.8362, 0.5018, 0.0121], ["C", 0.9964, 0.8316, 0.0132], ["C", 0.9947, 0.3269, 0.0133], ["Si", 0.166, 0.6676, 0.0535], ["Si", 0.3341, 0.0001, 0.0526], ["Si", 0.1663, 0.1651, 0.0546], ["Si", 0.3338, 0.5001, 0.0548], ["Si", 0.4997, 0.8349, 0.0526], ["Si", 0.5015, 0.3336, 0.0531], ["Si", 0.6666, 0.666, 0.0529], ["Si", 0.832, 0.9988, 0.0526], ["Si", 0.6663, 0.1665, 0.0517], ["Si", 0.8339, 0.5008, 0.0525], ["Si", 0.9985, 0.8323, 0.053], ["Si", 0.9976, 0.3317, 0.0542], ["C", 0.1667, 0.5, 0.0666], ["C", 0.3333, 0.8333, 0.0666], ["C", 0.1667, 1.0, 0.0666], ["C", 0.3333, 0.3333, 0.0666], ["C", 0.5, 0.6667, 0.0666], ["C", 0.5, 0.1667, 0.0666], ["C", 0.6667, 0.5, 0.0666], ["C", 0.8333, 0.8333, 0.0666], ["C", 0.6667, 1.0, 0.0666], ["C", 0.8333, 0.3333, 0.0666], ["C", 0.0, 0.6667, 0.0666], ["C", 0.0, 0.1667, 0.0666], ["Si", 0.1667, 0.5, 0.1067], ["Si", 0.3333, 0.8333, 0.1067], ["Si", 0.1667, 1.0, 0.1067], ["Si", 0.3333, 0.3333, 0.1067], ["Si", 0.5, 0.6667, 0.1067], ["Si", 0.5, 0.1667, 0.1067], ["Si", 0.6667, 0.5, 0.1067], ["Si", 0.8333, 0.8333, 0.1067], ["Si", 0.6667, 1.0, 0.1067], ["Si", 0.8333, 0.3333, 0.1067], ["Si", 0.0, 0.6667, 0.1067], ["Si", 0.0, 0.1667, 0.1067], ["C", 0.1667, 0.6667, 0.12], ["C", 0.3333, 0.0, 0.12], ["C", 0.1667, 0.1667, 0.12], ["C", 0.3333, 0.5, 0.12], ["C", 0.5, 0.8333, 0.12], ["C", 0.5, 0.3333, 0.12], ["C", 0.6667, 0.6667, 0.12], ["C", 0.8333, 0.0, 0.12], ["C", 0.6667, 0.1667, 0.12], ["C", 0.8333, 0.5, 0.12], ["C", 0.0, 0.8333, 0.12], ["C", 0.0, 0.3333, 0.12], ["Si", 0.1667, 0.6667, 0.16], ["Si", 0.3333, 0.0, 0.16], ["Si", 0.1667, 0.1667, 0.16], ["Si", 0.3333, 0.5, 0.16], ["Si", 0.5, 0.8333, 0.16], ["Si", 0.5, 0.3333, 0.16], ["Si", 0.6667, 0.6667, 0.16], ["Si", 0.8333, 0.0, 0.16], ["Si", 0.6667, 0.1667, 0.16], ["Si", 0.8333, 0.5, 0.16], ["Si", 0.0, 0.8333, 0.16], ["Si", 0.0, 0.3333, 0.16], ["C", 1.0, 0.5, 0.1733], ["C", 0.1667, 0.8333, 0.1733], ["C", 0.0, 0.0, 0.1733], ["C", 0.1667, 0.3333, 0.1733], ["C", 0.3333, 0.6667, 0.1733], ["C", 0.3333, 0.1667, 0.1733], ["C", 0.5, 0.5, 0.1733], ["C", 0.6667, 0.8333, 0.1733], ["C", 0.5, 1.0, 0.1733], ["C", 0.6667, 0.3333, 0.1733], ["C", 0.8333, 0.6667, 0.1733], ["C", 0.8333, 0.1667, 0.1733], ["Si", 1.0, 0.5, 0.2134], ["Si", 0.1667, 0.8333, 0.2134], ["Si", 0.0, 0.0, 0.2134], ["Si", 0.1667, 0.3333, 0.2134], ["Si", 0.3333, 0.6667, 0.2134], ["Si", 0.3333, 0.1667, 0.2134], ["Si", 0.5, 0.5, 0.2134], ["Si", 0.6667, 0.8333, 0.2134], ["Si", 0.5, 1.0, 0.2134], ["Si", 0.6667, 0.3333, 0.2134], ["Si", 0.8333, 0.6667, 0.2134], ["Si", 0.8333, 0.1667, 0.2134], ["C", 0.1667, 0.6667, 0.2267], ["C", 0.3333, 0.0, 0.2267], ["C", 0.1667, 0.1667, 0.2267], ["C", 0.3333, 0.5, 0.2267], ["C", 0.5, 0.8333, 0.2267], ["C", 0.5, 0.3333, 0.2267], ["C", 0.6667, 0.6667, 0.2267], ["C", 0.8333, 0.0, 0.2267], ["C", 0.6667, 0.1667, 0.2267], ["C", 0.8333, 0.5, 0.2267], ["C", 0.0, 0.8333, 0.2267], ["C", 0.0, 0.3333, 0.2267], ["H", 0.1667, 0.6667, 0.2494], ["H", 0.3333, 0.0, 0.2494], ["H", 0.1667, 0.1667, 0.2494], ["H", 0.3333, 0.5, 0.2494], ["H", 0.5, 0.8333, 0.2494], ["H", 0.5, 0.3333, 0.2494], ["H", 0.6667, 0.6667, 0.2494], ["H", 0.8333, 0.0, 0.2494], ["H", 0.6667, 0.1667, 0.2494], ["H", 0.8333, 0.5, 0.2494], ["H", 0.0, 0.8333, 0.2494], ["H", 0.0, 0.3333, 0.2494], ["O", 0.3179, 0.6417, 0.968], ["N", 0.6073, 0.521, 0.9058], ["Y", 0.5444, 0.7134, 0.8776], ["Ga", 0.0047, 0.8269, 0.6354], ["N", 0.6672, 0.2114, 0.7717], ["N", 0.7083, 0.8885, 0.7824], ["Y", 0.5003, 0.8189, 0.8117], ["Y", 0.3566, 0.4174, 0.6977], ["Y", 0.2391, 0.0718, 0.8234], ["Ga", 0.685, 0.3811, 0.7508], ["Ga", 0.3981, 0.42, 0.8962], ["O", 0.3803, 0.8268, 0.7745], ["Y", 0.6991, 0.7185, 0.7542], ["O", 0.833, 0.1552, 0.6164], ["O", 0.6402, 0.9033, 0.9082], ["N", 0.4932, 0.0061, 0.9596], ["N", 0.6727, 0.3602, 0.961], ["N", 0.2369, 0.2567, 0.9125], ["O", 0.8209, 0.665, 0.9632], ["Y", 0.6892, 0.2254, 0.8173], ["O", 0.4592, 0.0985, 0.826], ["Y", 0.8376, 0.9512, 0.9348], ["O", 0.0793, 0.5122, 0.8355], ["O", 0.2517, 0.0589, 0.7707], ["Ga", 0.7173, 0.0886, 0.6937], ["Ga", 0.5537, 0.2573, 0.6892], ["Ga", 0.0551, 0.9102, 0.7708], ["O", 0.0781, 0.147, 0.847], ["O", 0.323, 0.296, 0.8083], ["N", 0.5658, 0.424, 0.6679], ["O", 0.892, 0.1512, 0.7167], ["N", 0.3337, 0.173, 0.619], ["O", 0.4751, 0.4947, 0.9655], ["Y", 0.9794, 0.0057, 0.7038], ["Y", 0.4446, 0.806, 0.6979], ["Ga", 0.3786, 0.0268, 0.6334], ["O", 0.6505, 0.7407, 0.8369], ["O", 0.2663, 0.8904, 0.7173], ["N", 0.6779, 0.9298, 0.6702], ["Y", 0.8238, 0.4677, 0.6464], ["Y", 0.752, 0.4494, 0.8819], ["Ga", 0.2497, 0.0026, 0.688], ["N", 0.2516, 0.0224, 0.871], ["O", 0.6688, 0.8364, 0.6137], ["O", 0.0181, 0.5563, 0.6737], ["O", 0.5919, 0.9972, 0.7242], ["O", 0.2604, 0.3856, 0.74], ["N", 0.8336, 0.6665, 0.6217], ["Y", 0.794, 0.1027, 0.7615], ["Y", 0.1675, 0.6093, 0.8793], ["O", 0.5031, 0.6753, 0.7275], ["O", 0.3751, 0.5735, 0.8001], ["Y", 0.8472, 0.9694, 0.8226], ["O", 0.6272, 0.2141, 0.8919], ["O", 0.1772, 0.7786, 0.9098], ["O", 0.8385, 0.1514, 0.9621], ["O", 0.1718, 0.3467, 0.6151], ["Y", 0.4683, 0.0188, 0.8676], ["Y", 0.3776, 0.3032, 0.7626], ["O", 0.5008, 0.5014, 0.6138], ["Y", 0.9542, 0.6274, 0.8225], ["N", 0.9484, 0.8497, 0.7373], ["N", 0.5054, 0.2727, 0.7269], ["N", 0.4298, 0.0634, 0.6719], ["Y", 0.1539, 0.3535, 0.822], ["Y", 0.3188, 0.6095, 0.7565], ["Ga", 0.0846, 0.8515, 0.884], ["O", 0.3447, 0.6668, 0.6146], ["O", 0.0045, 0.9932, 0.6163], ["O", 0.3254, 0.1849, 0.967], ["Y", 0.5363, 0.5095, 0.819], ["Y", 0.2069, 0.0243, 0.9373], ["Y", 0.141, 0.1779, 0.6434], ["O", 0.016, 0.0077, 0.9655], ["O", 0.7337, 0.4474, 0.8347], ["O", 0.6569, 0.3341, 0.6146], ["Y", 0.995, 0.6313, 0.9399], ["N", 0.0469, 0.8792, 0.6738], ["N", 0.3351, 0.5794, 0.9091], ["O", 0.1797, 0.8544, 0.6172], ["O", 0.1375, 0.3496, 0.6742], ["O", 0.9424, 0.4784, 0.9053], ["O", 0.1514, 0.8274, 0.9658], ["O", 0.4035, 0.6149, 0.6706], ["O", 0.1804, 0.6022, 0.7216], ["Y", 0.6047, 0.6731, 0.6461], ["O", 0.8716, 0.4883, 0.732], ["O", 0.3915, 0.7822, 0.8591], ["N", 0.9987, 0.9419, 0.9052], ["O", 0.7487, 0.2713, 0.6827], ["Ga", 0.6694, 0.9971, 0.633], ["O", 0.4055, 0.4731, 0.8585], ["Y", 0.0396, 0.705, 0.7123], ["Y", 0.4368, 0.0286, 0.7518], ["Ga", 0.1392, 0.1205, 0.8832], ["Y", 0.2404, 0.4331, 0.9438], ["O", 0.9957, 0.4941, 0.6159], ["Ga", 0.4995, 0.3432, 0.632], ["Y", 0.1837, 0.5284, 0.6436], ["O", 0.9478, 0.1973, 0.7987], ["O", 0.9748, 0.6778, 0.8652], ["O", 0.6541, 0.8243, 0.9646], ["O", 0.2101, 0.16, 0.6912], ["O", 0.6701, 0.0263, 0.8361], ["N", 0.5112, 0.996, 0.6158], ["Ga", 0.6271, 0.4935, 0.9446], ["Y", 0.6772, 0.1892, 0.9367], ["N", 0.0126, 0.8608, 0.8084], ["Y", 0.9952, 0.3939, 0.7061], ["Y", 0.4605, 0.8055, 0.9391], ["N", 0.621, 0.4974, 0.7737], ["O", 0.0251, 0.4859, 0.9661]]}, "definitions": "The barrier for holes is the channel's valence edge less the insulator's, and that for electrons is the insulator's conduction edge less the channel's. By our own rule, the glass's valence edge passes over one filled level for every 20 anions, which in oxides usually puts it 0.2 to 0.7 eV under the highest, and with nitrogen can put it further. Its conduction edge passes over up to as many empty levels that are spread over fewer than ten atoms.", "run_times": ["r²SCAN and HSE06 on the channel's crystal (8 atoms): 8 s on 16 vCPUs (Intel Xeon).", "melt, quench and vibrations of the glass with PET-MAD, 6 runs (106 atoms): 894 to 1,851 s each on 4 vCPUs (AMD EPYC, Intel Xeon).", "r²SCAN relaxation of the glass in the DFT code, 6 runs (106 atoms): 203 to 1,067 s each on 16 vCPUs (Intel Xeon).", "levels of the glass in the DFT code, once with HSE06 and twice with dielectric-dependent PBE0, 6 runs (106 atoms): 398 to 721 s each on 16 vCPUs (Intel Xeon).", "melt and quench of the insulator on the channel with PET-MAD, 10 runs (280 atoms): 864 to 1,593 s each on 16 vCPUs (AMD EPYC, Intel Xeon).", "r²SCAN relaxation of the stack in the DFT code, 10 runs (376 atoms): 306 to 758 s each on 16 vCPUs (Intel Xeon)."]}